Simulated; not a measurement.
{"material": "Si₀.₈₇₅Sn₀.₁₂₅/Si₀.₁₂₅Ge₀.₈₇₅ on Si₀.₂₅Ge₀.₇₅(001)", "family": "junctions of silicon, germanium and tin", "design": {"substrate": "Si0.25Ge0.75", "face": "001", "first": "Si0.875Sn0.125", "second": "Si0.125Ge0.875"}, "junction": "Si₀.₈₇₅Sn₀.₁₂₅/Si₀.₁₂₅Ge₀.₈₇₅ on Si₀.₂₅Ge₀.₇₅(001)", "substrate": "Si0.25Ge0.75", "face": "001", "method": "VASP. Each layer is strained to the substrate's lattice and relaxed in r²SCAN+rVV10. Its band edges are HSE06's, plus the shift that spin–orbit coupling gives the valence edge in r²SCAN. A superlattice of the two, relaxed in r²SCAN, lines them up. An alloy's conduction edge is the centre of its lowest unfolded valley. Its valence edge comes from the centre of its cell's three top levels, split again by the standard three-band formula, with its parents' calculated splitting under this strain and the cell's own strength of spin–orbit coupling.", "check_against_measurements": {"summary": "Against 19 measured junctions on (001), the barrier for holes missed by 0.10 eV on average, which passed narrowly. Most were measured by only one laboratory each, 17 have pure silicon as one side, and only three differ in tin, by up to 10%. The four barriers for electrons all join silicon to alloys with at most 35% germanium, so those in germanium-rich or tin alloys are unchecked, as are junctions of germanium with its tin alloys, the (110) face and the gaps.", "properties": {"barrier for holes": {"bar": "met", "least_change_taken_as_resolved": "0.2 eV"}, "barrier for electrons": {"bar": "missed, with only four measured junctions against the six needed, though those were 0.05 eV off on average", "least_change_taken_as_resolved": "0.2 eV"}}}, "limits": "The atoms are at rest and the interfaces abrupt. Each layer is taken as coherent and uniform, whether or not it could be grown so. This method's gaps are mostly too small, by up to about 0.3 eV in cubic III–V compounds, 0.5 in cubic II–VI ones and 0.9 in ZnO, so it can close a narrow gap that is really open. Against the centre of the top levels in cells of 256 atoms, in r²SCAN without spin–orbit coupling, an alloy's valence edge was mostly within 0.04 eV, but up to 0.12 too low in alloys of very unlike anions, whose highest, partly localised level lay up to 0.18 above it. The small cell also mixes the valleys, so the conduction edge can lie 0.3 eV above the cell's lowest level, and is then uncertain by about 0.1.", "definition": "A barrier is the step in energy that a carrier meets in passing from the first layer into the second, as the mean of the superlattice's two interfaces. For electrons it is the second layer's conduction edge less the first's, and for holes the first layer's valence edge less the second's.", "barriers_eV": {"HSE06": {"electrons": 0.47, "holes": -0.344}, "HSE06 with spin–orbit coupling": {"electrons": 0.47, "holes": -0.382}}, "alignment_as_calculated": "of type II, with electrons in the first layer and holes in the second, whose edges lie 0.39 eV apart", "first_layer": {"material": "Si0.875Sn0.125", "cell": "one special quasirandom structure of 32 atoms", "unstrained_a_by_Vegards_law_A": 5.569, "mean_strain_in_plane_percent": 0.48, "strain_along_growth_axis_percent": -0.49, "mean_tensile_stress_in_plane_GPa": 0.9, "mean_bond_lengths_A": {"Si–Si": 2.378, "Si–Sn": 2.54, "Sn–Sn": 2.696}, "band_gap_eV": {"HSE06": 0.817, "HSE06 with spin–orbit coupling": 0.768}, "HSE06_valleys_above_conduction_edge_eV": {"Δ": [0.15, 0.15, 0.0], "X": [0.2, 0.24, 0.06], "L": [0.84, 0.82, 0.84, 0.83], "Γ": [1.83]}, "splitting_of_top_two_valence_bands_from_its_parents_under_this_strain_eV": 0.044, "small_cells_own_highest_level_above_the_valence_edge_eV": 0.029, "structure_before_relaxing": {"cell_A": [[7.914, 0.0, 0.0], [0.0, 7.914, 0.0], [0.0, 0.0, 11.087]], "symbols": ["Si", "Si", "Si", "Si", "Si", "Si", "Si", "Si", "Si", "Si", "Si", "Si", "Si", "Si", "Si", "Si", "Si", "Si", "Si", "Sn", "Si", "Sn", "Si", "Sn", "Si", "Si", "Si", "Si", "Si", "Si", "Sn", "Si"], "positions_A": [[0.0, 0.0, 0.693], [1.978, 0.0, 2.079], [1.978, 1.978, 3.465], [0.0, 1.978, 4.851], [0.0, 0.0, 6.237], [1.978, 0.0, 7.623], [1.978, 1.978, 9.009], [0.0, 1.978, 10.395], [0.0, 3.957, 0.693], [1.978, 3.957, 2.079], [1.978, 5.935, 3.465], [0.0, 5.935, 4.851], [0.0, 3.957, 6.237], [1.978, 3.957, 7.623], [1.978, 5.935, 9.009], [0.0, 5.935, 10.395], [3.957, 0.0, 0.693], [5.935, 0.0, 2.079], [5.935, 1.978, 3.465], [3.957, 1.978, 4.851], [3.957, 0.0, 6.237], [5.935, 0.0, 7.623], [5.935, 1.978, 9.009], [3.957, 1.978, 10.395], [3.957, 3.957, 0.693], [5.935, 3.957, 2.079], [5.935, 5.935, 3.465], [3.957, 5.935, 4.851], [3.957, 3.957, 6.237], [5.935, 3.957, 7.623], [5.935, 5.935, 9.009], [3.957, 5.935, 10.395]]}, "structure_after_relaxing": {"cell_A": [[7.914, 0.0, 0.0], [0.0, 7.914, 0.0], [0.0, 0.0, 11.083]], "symbols": ["Si", "Si", "Si", "Si", "Si", "Si", "Si", "Si", "Si", "Si", "Si", "Si", "Si", "Si", "Si", "Si", "Si", "Si", "Si", "Sn", "Si", "Sn", "Si", "Sn", "Si", "Si", "Si", "Si", "Si", "Si", "Sn", "Si"], "positions_A": [[0.022, 0.002, 0.693], [1.942, -0.017, 2.106], [1.864, 1.993, 3.343], [0.04, 1.993, 4.788], [0.132, -0.009, 6.078], [1.927, -0.04, 7.615], [1.868, 1.977, 8.901], [0.03, 2.006, 10.402], [0.042, 3.968, 0.717], [1.943, 3.97, 2.105], [1.957, 5.911, 3.463], [0.021, 5.916, 4.814], [0.026, 3.964, 6.176], [1.944, 3.99, 7.622], [1.948, 5.931, 9.04], [0.132, 5.928, 10.516], [3.937, -0.086, 0.82], [5.974, -0.038, 2.079], [6.052, 1.975, 3.369], [3.924, 1.989, 4.799], [3.81, -0.115, 6.211], [5.968, 0.067, 7.519], [6.062, 2.105, 8.992], [3.943, 1.998, 10.405], [3.922, 4.049, 0.844], [5.975, 3.992, 2.082], [5.958, 5.934, 3.491], [3.934, 5.906, 4.829], [3.942, 4.047, 6.307], [5.979, 3.905, 7.522], [5.939, 5.834, 9.15], [3.809, 5.924, 10.531]]}}, "second_layer": {"material": "Si0.125Ge0.875", "cell": "one special quasirandom structure of 32 atoms", "unstrained_a_by_Vegards_law_A": 5.623, "mean_strain_in_plane_percent": -0.48, "strain_along_growth_axis_percent": 0.26, "mean_tensile_stress_in_plane_GPa": -0.6, "mean_bond_lengths_A": {"Ge–Ge": 2.439, "Si–Ge": 2.401, "Si–Si": 2.364}, "band_gap_eV": {"HSE06": 0.943, "HSE06 with spin–orbit coupling": 0.856}, "HSE06_valleys_above_conduction_edge_eV": {"L": [0.02, 0.0, 0.01, 0.01], "Δ": [0.04, 0.04, 0.1], "X": [0.21, 0.17, 0.2], "Γ": [0.38]}, "splitting_of_top_two_valence_bands_from_its_parents_under_this_strain_eV": 0.044, "small_cells_own_highest_level_above_the_valence_edge_eV": -0.002, "structure_before_relaxing": {"cell_A": [[7.914, 0.0, 0.0], [0.0, 7.914, 0.0], [0.0, 0.0, 11.297]], "symbols": ["Si", "Si", "Ge", "Ge", "Ge", "Ge", "Ge", "Ge", "Ge", "Ge", "Ge", "Ge", "Ge", "Ge", "Ge", "Ge", "Ge", "Ge", "Ge", "Si", "Ge", "Ge", "Ge", "Si", "Ge", "Ge", "Ge", "Ge", "Ge", "Ge", "Ge", "Ge"], "positions_A": [[0.0, 0.0, 0.706], [1.978, 0.0, 2.118], [1.978, 1.978, 3.53], [0.0, 1.978, 4.942], [0.0, 0.0, 6.355], [1.978, 0.0, 7.767], [1.978, 1.978, 9.179], [0.0, 1.978, 10.591], [0.0, 3.957, 0.706], [1.978, 3.957, 2.118], [1.978, 5.935, 3.53], [0.0, 5.935, 4.942], [0.0, 3.957, 6.355], [1.978, 3.957, 7.767], [1.978, 5.935, 9.179], [0.0, 5.935, 10.591], [3.957, 0.0, 0.706], [5.935, 0.0, 2.118], [5.935, 1.978, 3.53], [3.957, 1.978, 4.942], [3.957, 0.0, 6.355], [5.935, 0.0, 7.767], [5.935, 1.978, 9.179], [3.957, 1.978, 10.591], [3.957, 3.957, 0.706], [5.935, 3.957, 2.118], [5.935, 5.935, 3.53], [3.957, 5.935, 4.942], [3.957, 3.957, 6.355], [5.935, 3.957, 7.767], [5.935, 5.935, 9.179], [3.957, 5.935, 10.591]]}, "structure_after_relaxing": {"cell_A": [[7.914, 0.0, 0.0], [0.0, 7.914, 0.0], [0.0, 0.0, 11.275]], "symbols": ["Si", "Si", "Ge", "Ge", "Ge", "Ge", "Ge", "Ge", "Ge", "Ge", "Ge", "Ge", "Ge", "Ge", "Ge", "Ge", "Ge", "Ge", "Ge", "Si", "Ge", "Ge", "Ge", "Si", "Ge", "Ge", "Ge", "Ge", "Ge", "Ge", "Ge", "Ge"], "positions_A": [[0.026, 0.005, 0.732], [1.961, 0.008, 2.092], [2.002, 1.946, 3.516], [0.004, 1.975, 4.925], [-0.0, 0.006, 6.349], [1.987, 0.01, 7.753], [2.003, 1.975, 9.192], [0.005, 1.947, 10.6], [-0.0, 3.952, 0.712], [1.987, 3.948, 2.114], [1.978, 5.966, 3.487], [0.005, 5.939, 4.927], [0.005, 3.951, 6.343], [1.983, 3.948, 7.758], [1.979, 5.939, 9.161], [0.005, 5.966, 10.6], [3.93, 0.027, 0.705], [5.955, 0.008, 2.092], [5.911, 1.973, 3.54], [3.952, 1.97, 4.919], [3.956, 0.029, 6.319], [5.926, 0.009, 7.752], [5.912, 1.97, 9.197], [3.954, 1.973, 10.578], [3.956, 3.93, 0.681], [5.926, 3.949, 2.115], [5.934, 5.941, 3.512], [3.951, 5.945, 4.92], [3.952, 3.93, 6.312], [5.931, 3.948, 7.758], [5.936, 5.944, 9.167], [3.954, 5.941, 10.576]]}}, "superlattice_before_relaxing": {"cell_A": [[7.914, 0.0, 0.0], [0.0, 7.914, 0.0], [0.0, 0.0, 33.538]], "symbols": ["Si", "Si", "Si", "Si", "Si", "Si", "Si", "Si", "Si", "Si", "Si", "Si", "Si", "Si", "Si", "Si", "Si", "Si", "Si", "Sn", "Si", "Sn", "Si", "Sn", "Si", "Si", "Si", "Si", "Si", "Si", "Sn", "Si", "Si", "Si", "Si", "Si", "Si", "Si", "Si", "Si", "Si", "Si", "Si", "Sn", "Si", "Si", "Si", "Si", "Si", "Si", "Ge", "Ge", "Ge", "Ge", "Ge", "Ge", "Ge", "Ge", "Ge", "Ge", "Ge", "Ge", "Ge", "Ge", "Ge", "Ge", "Ge", "Si", "Ge", "Ge", "Ge", "Si", "Ge", "Ge", "Ge", "Ge", "Ge", "Ge", "Ge", "Ge", "Si", "Si", "Ge", "Ge", "Ge", "Ge", "Ge", "Ge", "Ge", "Ge", "Ge", "Si", "Ge", "Ge", "Ge", "Ge"], "positions_A": [[0.022, 0.002, 0.693], [1.942, 7.897, 2.106], [1.864, 1.993, 3.343], [0.04, 1.993, 4.788], [0.132, 7.905, 6.078], [1.927, 7.874, 7.615], [1.868, 1.977, 8.901], [0.03, 2.006, 10.402], [0.042, 3.968, 0.717], [1.943, 3.97, 2.105], [1.957, 5.911, 3.463], [0.021, 5.916, 4.814], [0.026, 3.964, 6.176], [1.944, 3.99, 7.622], [1.948, 5.931, 9.04], [0.132, 5.928, 10.516], [3.937, 7.828, 0.82], [5.974, 7.876, 2.079], [6.052, 1.975, 3.369], [3.924, 1.989, 4.799], [3.81, 7.799, 6.211], [5.968, 0.067, 7.519], [6.062, 2.105, 8.992], [3.943, 1.998, 10.405], [3.922, 4.049, 0.844], [5.975, 3.992, 2.082], [5.958, 5.934, 3.491], [3.934, 5.906, 4.829], [3.942, 4.047, 6.307], [5.979, 3.905, 7.522], [5.939, 5.834, 9.15], [3.809, 5.924, 10.531], [0.022, 0.002, 11.776], [1.942, 7.897, 13.189], [1.864, 1.993, 14.426], [0.04, 1.993, 15.871], [0.042, 3.968, 11.8], [1.943, 3.97, 13.188], [1.957, 5.911, 14.547], [0.021, 5.916, 15.897], [3.937, 7.828, 11.903], [5.974, 7.876, 13.162], [6.052, 1.975, 14.452], [3.924, 1.989, 15.882], [3.922, 4.049, 11.927], [5.975, 3.992, 13.166], [5.958, 5.934, 14.574], [3.934, 5.906, 15.912], [0.026, 0.005, 17.357], [1.961, 0.008, 18.717], [2.002, 1.946, 20.141], [0.004, 1.975, 21.55], [7.914, 0.006, 22.974], [1.987, 0.01, 24.378], [2.003, 1.975, 25.817], [0.005, 1.947, 27.225], [7.914, 3.952, 17.336], [1.987, 3.948, 18.739], [1.978, 5.966, 20.111], [0.005, 5.939, 21.552], [0.005, 3.951, 22.968], [1.983, 3.948, 24.383], [1.979, 5.939, 25.785], [0.005, 5.966, 27.225], [3.93, 0.027, 17.33], [5.955, 0.008, 18.716], [5.911, 1.973, 20.164], [3.952, 1.97, 21.544], [3.956, 0.029, 22.944], [5.926, 0.009, 24.377], [5.912, 1.97, 25.822], [3.954, 1.973, 27.203], [3.956, 3.93, 17.306], [5.926, 3.949, 18.74], [5.934, 5.941, 20.137], [3.951, 5.945, 21.545], [3.952, 3.93, 22.937], [5.931, 3.948, 24.382], [5.936, 5.944, 25.791], [3.954, 5.941, 27.201], [0.026, 0.005, 28.632], [1.961, 0.008, 29.992], [2.002, 1.946, 31.416], [0.004, 1.975, 32.825], [7.914, 3.952, 28.612], [1.987, 3.948, 30.014], [1.978, 5.966, 31.387], [0.005, 5.939, 32.827], [3.93, 0.027, 28.605], [5.955, 0.008, 29.992], [5.911, 1.973, 31.44], [3.952, 1.97, 32.819], [3.956, 3.93, 28.581], [5.926, 3.949, 30.015], [5.934, 5.941, 31.412], [3.951, 5.945, 32.82]]}, "superlattice_after_relaxing": {"cell_A": [[7.914, 0.0, 0.0], [0.0, 7.914, 0.0], [0.0, 0.0, 33.538]], "symbols": ["Si", "Si", "Si", "Si", "Si", "Si", "Si", "Si", "Si", "Si", "Si", "Si", "Si", "Si", "Si", "Si", "Si", "Si", "Si", "Sn", "Si", "Sn", "Si", "Sn", "Si", "Si", "Si", "Si", "Si", "Si", "Sn", "Si", "Si", "Si", "Si", "Si", "Si", "Si", "Si", "Si", "Si", "Si", "Si", "Sn", "Si", "Si", "Si", "Si", "Si", "Si", "Ge", "Ge", "Ge", "Ge", "Ge", "Ge", "Ge", "Ge", "Ge", "Ge", "Ge", "Ge", "Ge", "Ge", "Ge", "Ge", "Ge", "Si", "Ge", "Ge", "Ge", "Si", "Ge", "Ge", "Ge", "Ge", "Ge", "Ge", "Ge", "Ge", "Si", "Si", "Ge", "Ge", "Ge", "Ge", "Ge", "Ge", "Ge", "Ge", "Ge", "Si", "Ge", "Ge", "Ge", "Ge"], "positions_A": [[-0.004, -0.047, 0.734], [1.967, 7.88, 2.058], [1.86, 2.001, 3.269], [0.06, 1.996, 4.759], [0.142, 7.893, 6.033], [1.927, 7.869, 7.589], [1.866, 1.979, 8.873], [0.035, 2.013, 10.377], [-0.009, 3.99, 0.7], [1.968, 3.977, 1.996], [1.997, 5.893, 3.407], [0.03, 5.906, 4.744], [0.035, 3.969, 6.14], [1.943, 3.991, 7.597], [1.95, 5.928, 9.018], [0.139, 5.924, 10.497], [3.967, 7.934, 0.755], [5.955, 7.892, 2.089], [6.059, 1.975, 3.377], [3.906, 1.992, 4.764], [3.806, 7.802, 6.184], [5.974, 0.066, 7.488], [6.064, 2.108, 8.968], [3.939, 2.009, 10.387], [3.971, 3.927, 0.71], [5.952, 3.965, 2.067], [5.924, 5.924, 3.459], [3.932, 5.896, 4.82], [3.94, 4.039, 6.289], [5.985, 3.905, 7.492], [5.938, 5.83, 9.132], [3.802, 5.917, 10.52], [0.026, 0.008, 11.742], [1.934, 7.913, 13.169], [1.857, 1.965, 14.477], [-0.018, 1.942, 15.878], [0.055, 3.967, 11.793], [1.929, 3.968, 13.236], [1.939, 5.958, 14.558], [-0.004, 5.975, 15.926], [3.929, 7.831, 11.876], [5.977, 7.879, 13.112], [6.054, 1.969, 14.399], [3.973, 1.97, 15.873], [3.905, 4.05, 11.939], [5.983, 4.001, 13.144], [5.973, 5.955, 14.538], [3.957, 5.956, 15.853], [0.012, 0.011, 17.286], [1.934, -0.013, 18.695], [2.005, 1.951, 20.101], [0.004, 1.977, 21.529], [7.915, 0.026, 22.996], [1.992, 0.016, 24.398], [2.007, 1.976, 25.849], [0.007, 1.948, 27.264], [7.904, 3.949, 17.248], [1.959, 3.976, 18.709], [1.934, 5.968, 20.125], [0.007, 5.941, 21.612], [0.005, 3.935, 22.991], [1.988, 3.942, 24.404], [1.981, 5.939, 25.811], [0.007, 5.964, 27.264], [3.936, -0.12, 17.371], [5.975, -0.018, 18.716], [5.904, 1.979, 20.132], [3.949, 1.973, 21.529], [3.954, 0.03, 22.942], [5.921, 0.016, 24.396], [5.908, 1.971, 25.856], [3.952, 1.973, 27.241], [3.964, 4.087, 17.331], [5.952, 3.982, 18.727], [5.974, 5.942, 20.168], [3.945, 5.945, 21.528], [3.95, 3.931, 22.937], [5.925, 3.943, 24.403], [5.936, 5.944, 25.818], [3.953, 5.939, 27.24], [0.031, 0.005, 28.679], [1.965, 0.01, 30.051], [2.0, 1.938, 31.5], [-0.0, 1.962, 32.931], [7.917, 3.949, 28.667], [1.993, 3.94, 30.08], [1.994, 5.967, 31.447], [-0.007, 5.94, 32.847], [3.927, 0.032, 28.647], [5.952, 0.013, 30.034], [5.916, 1.96, 31.512], [3.96, 1.957, 32.912], [3.955, 3.923, 28.629], [5.922, 3.937, 30.073], [5.92, 5.945, 31.448], [3.965, 5.948, 32.908]]}, "run_times": ["r²SCAN+rVV10 relaxation of a strained layer in VASP, 2 runs (32 atoms): 1,511 to 2,482 s each on 16 vCPUs (AMD EPYC, Intel Xeon).", "r²SCAN and HSE06 levels of a strained layer in VASP, 2 runs (32 atoms): 1,026 to 4,076 s each on 16 vCPUs (AMD EPYC).", "r²SCAN levels of a strained layer, without and with spin–orbit coupling, in VASP, 2 runs (32 atoms): 593 to 1,149 s each on 16 vCPUs (AMD EPYC, Intel Xeon).", "r²SCAN relaxation of the superlattice in VASP (96 atoms): 1,209 s on 60 vCPUs (AMD EPYC)."]}